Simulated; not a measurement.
{"formula": "Ba6Ag2S", "space_group": "P2_1/c", "property": "band gap", "method": {"name": "HSE06, without phonons or spin–orbit coupling", "program": "dft", "known_error": "In our tests HSE06 left no gap in two magnets that are measured to have one of about 1 eV or more."}, "notes": ["The calculation keeps the crystal's symmetry, so it could miss a gap that needs orbitals or charges to order, or atoms to pair.", "The remaining notes are on the crystal's structure and ground state.", "r²SCAN can give a metal moments that are too large, or that the real one lacks, and can choose the wrong order."], "caution": "The crystal's structure or ground state is in some doubt; see the notes after the results.", "values": {"band_gap_eV": 0.0}, "structure": {"cell": {"a": 7.967, "b": 8.773, "c": 14.189, "beta": 123.61}, "sites": [["Ba", "4e", 0.1039, 0.0401, 0.2457], ["Ba", "4e", 0.2372, 0.6879, 0.0676], ["Ba", "4e", 0.391, 0.1793, 0.0717], ["Ag", "4e", 0.3004, 0.1083, 0.7514], ["S", "2a", 0, 0, 0]], "relaxed_in": "r²SCAN", "starting_structure": "a calculated one from the Alexandria database"}, "ground_state": {"method": "r²SCAN", "program": "dft", "energy_above_hull_meV_per_atom": 43, "band_gap_eV": 0.0, "magnetic_order": "ferromagnetic", "kind_of_order_is_decided_in_this_method": false}, "notes_on_the_results": {"notes": ["Neither spin has a gap at the Fermi level in HSE06.", "The remaining notes are on the crystal's structure and ground state.", "The magnetic order is undecided, since a rougher run with opposed spins, which are slight within the atomic spheres, ended near or below parallel spins and wasn't followed up."]}, "run_times": {"this_property": ["HSE06 single point with band energies (18 atoms, 12 k-points, bands at 11 k-points, spin-polarised): 2.7 min on 32 vCPUs (Intel Xeon).", "PBEsol+U single point (18 atoms, 4 k-points, spin-polarised): 27 s on 4 vCPUs (Intel Xeon).", "HSE06 single point (18 atoms, 12 k-points, spin-polarised): 2.0 min on 32 vCPUs (Intel Xeon).", "Together these used 2.5 vCPU-hours."]}}